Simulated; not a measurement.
{"formula": "Mg4TeSe2S", "space_group": "P-4m2", "property": "relaxed structure and formation energy", "method": {"name": "r²SCAN+rVV10", "program": "dft", "known_error": "On compounds with a large volume per atom in our tests, it missed measured formation enthalpies by 0.06 eV per atom and volumes by 1.7% on average. Its competing phases and elements may have used any of our builds. Put on one zero, their energies agreed within 0.13 meV per atom in nine of ten, but about one magnetic run in fifty ended in another state."}, "notes": ["A learned potential took the relaxation's first steps, and DFT finished it. No distortion of lower symmetry was looked for, except any that an order of spins or orbitals brings, so the crystal may be unstable against one.", "The values with spin–orbit coupling rest on a further run, with no atom moved. All the others leave it out.", "The hull is built from a list of measured and predicted phases of these elements, in the same method. Most of those were relaxed by a learned potential and then loosely by DFT, which in a few left the potential's cell as it was.", "A label such as Mg1 counts that element's sites, in the structure's order.", "Our list of phases has no other structure of this formula, so none was compared.", "The gap in r²SCAN+rVV10 is typically 20 to 30% too narrow, by our tests."], "structure": {"cell": {"a": 4.259, "c": 11.794}, "sites": [["Mg", "2g", 0, 0.5, 0.1467], ["Mg", "2g", 0, 0.5, 0.6077], ["Te", "1a", 0, 0, 0], ["Se", "2f", 0.5, 0.5, 0.2702], ["S", "1d", 0, 0, 0.5]], "relaxed_in": "r²SCAN+rVV10", "before_relaxation": {"source": "a calculated one, made by putting other elements into a structure from the Materials Project or the Crystallography Open Database and relaxing it with the learned potential PET-OMat", "space_group": "P-4m2", "cell": {"a": 4.282, "c": 12.052}, "sites": [["Mg", "2g", 0, 0.5, 0.1459], ["Mg", "2g", 0, 0.5, 0.6083], ["Te", "1a", 0, 0, 0], ["Se", "2f", 0.5, 0.5, 0.2695], ["S", "1d", 0, 0, 0.5]]}}, "values": {"formation_energy_eV_per_atom": -1.371, "energy_above_hull_meV_per_atom": 48, "cohesive_energy_eV_per_atom": 3.65, "band_gap_eV": 2.55, "gap_is_direct": false, "least_direct_gap_eV": 2.73, "density_g_per_cm3": 3.22, "volume_Å3_per_atom": 26.75, "magnetic_order": "none", "formation_energy_with_spin_orbit_eV_per_atom": -1.368, "band_gap_with_spin_orbit_eV": 2.5, "least_direct_gap_with_spin_orbit_eV": 2.5, "dimensions_of_bonding": 3, "is_polar": false, "nearest_neighbours_Å": {"Mg–S": 2.48, "Mg–Se": 2.57, "Mg–Te": 2.74}, "neighbours": {"Mg1": "2 Se at 2.58 Å and 2 Te at 2.74 Å [MgSe₂Te₂ tetrahedron, angles 102 to 111°]", "Mg2": "2 S at 2.48 Å and 2 Se at 2.57 Å [MgS₂Se₂ tetrahedron, angles 107 to 118°]", "Te": "4 Mg at 2.74 Å", "Se": "4 Mg (2 at 2.57 and 2 at 2.58 Å)", "S": "4 Mg at 2.48 Å"}, "shortest_distances_of_other_pairs_Å": {"Mg–Mg": 3.94}, "lowest_mixture_of_other_formulas": [{"formula": "MgSe", "space_group": "Fm-3m", "share_of_atoms": 0.5, "formation_energy_eV_per_atom": -1.473, "structure_is_from": "the Materials Project"}, {"formula": "MgS", "space_group": "Fm-3m", "share_of_atoms": 0.25, "formation_energy_eV_per_atom": -1.699, "structure_is_from": "the Materials Project"}, {"formula": "MgTe", "space_group": "P6_3mc", "share_of_atoms": 0.25, "formation_energy_eV_per_atom": -1.029, "structure_is_from": "the Materials Project"}], "energy_above_that_mixture_meV_per_atom": 48}, "notes_on_the_results": {"notes": ["Through its 2 Te and 2 Se, Mg1 shares corners with 12 Mg (Mg–Se/Te–Mg 102 to 113°). Through its 2 Se and 2 S, Mg2 shares corners with 12 Mg (Mg–S/Se–Mg 105 to 118°).", "The formation energy is relative to hcp Mg, trigonal Te, trigonal Se and orthorhombic S₈.", "No moments survive from a start with parallel spins.", "The band gap is indirect, from X to Γ. The least direct gap lies at Γ."]}, "run_times": {"relaxation_and_ground_state": ["The learned potential PET-MAD, first guess at the structure, which DFT may not use (8 atoms): 10 s on 4 vCPUs (AMD EPYC).", "r²SCAN+rVV10 single point, 3 runs (8 atoms): from 6 s (32 k-points) to 9 s (50 k-points, spin-polarised) on 4 vCPUs, summing to 23 s.", "r²SCAN+rVV10 relaxation (8 atoms, 50 k-points, 5 steps): 14 s on 4 vCPUs (Intel Xeon 6975P-C).", "r²SCAN+rVV10 single point with band energies, 2 runs (8 atoms, 50 k-points): 8 s (bands at 11 k-points) and 9 s (bands at 41 k-points) on 4 vCPUs.", "r²SCAN+rVV10+SOC single point with band energies (8 atoms, 32 k-points, bands at 9 k-points): 64 s on 4 vCPUs (AMD EPYC 7R43).", "Together these used 8.5 vCPU-minutes."]}}